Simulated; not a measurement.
{"formula": "Cs5Bi2At", "space_group": "I4/mcm", "property": "Bader charges", "method": {"name": "r²SCAN+rVV10, with Bader's analysis of the density", "program": "our DFT code", "known_error": "In our tests on over 100 crystals, our DFT code's and VASP's mean charges of an element differed by 0.01 e in the median, and by about 0.3 e at most, in perchlorates, where our DFT code's match a calculation with all the electrons."}, "notes": ["A Bader charge is not an oxidation state: in a salt it's usually smaller, and in an alloy it also counts how the atoms share the space.", "Our own script averages the atoms' charges, and gives any maximum of the density on a bond between two like atoms of a non-metal or metalloid to those atoms.", "The values leave out spin–orbit coupling.", "The remaining notes are on the crystal's structure and ground state.", "Nearly all the compounds of At from which the hull is built are copies of like elements' compounds, so a missing competing phase is likelier than usual.", "Spin–orbit coupling, left out unless a result names it, is strong in At. In our r²SCAN tests it raised four astatides' formation energies by 0.2 eV per At atom, lowered KAtF₄'s by as much, and narrowed the astatides' gaps by up to 0.9 eV.", "The ground state's two gaps alone don't show whether spin–orbit coupling has inverted the bands.", "Without spin–orbit coupling, the gap in r²SCAN+rVV10 of a compound of Pb, Bi or Po can be far wider than the real one, as it is in PbTe and Bi₂Te₃.", "With spin–orbit coupling a gap in r²SCAN+rVV10 is usually too narrow, unless the bands are inverted, so it needn't be nearer the real one than the gap without."], "structure": {"cell": {"a": 10.227, "c": 16.106}, "sites": [["Cs", "4c", 0, 0, 0], ["Cs", "16l", 0.1766, 0.6766, 0.1463], ["Bi", "8h", 0.3916, 0.8916, 0], ["At", "4a", 0, 0, 0.25]], "relaxed_in": "r²SCAN+rVV10", "starting_structure": "a guess, made by putting other elements into another crystal's structure, with its cell estimated from like compounds, by learned potentials and a fit to DFT's volumes"}, "values": {"mean_charges_e": {"Cs": 0.68, "Bi": -1.28, "At": -0.82}, "mean_basin_volumes_Å3": {"Cs": 44.3, "Bi": 64.9, "At": 65.5}}, "ground_state": {"method": "r²SCAN+rVV10", "program": "our DFT code", "energy_above_hull_meV_per_atom": 23, "magnetic_order": "none"}, "run_times": {"this_property": ["Our DFT code, r²SCAN+rVV10 single point with Bader charges (16 atoms, 75 k-points): 21 s on 16 vCPUs (Intel Xeon)."]}}